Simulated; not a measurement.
{"formula": "Ir2Zn5", "space_group": "C2/c", "property": "Mössbauer parameters", "of": {"nucleus": "193Ir"}, "method": {"name": "r²SCAN", "program": "dft", "known_error": "These runs use's own PAW data, which differ from the ground state's."}, "notes": ["Spin–orbit coupling is left out, which can move the gradients at and beside Ir. In our tests it moved some heavy elements' by next to nothing, and Bi's in Bi₂Se₃ by over half.", "Where the asymmetry is near 1, the signs and Vzz's axis say little."], "values": {"sites": {"Ir": {"isomer_shift_mm_per_s": -0.59, "quadrupole_splitting_mm_per_s": -1.73, "Vzz_1e21_V_per_m2": -9.84, "asymmetry": 0.96, "Vzz_axis": "at 54° to its shortest bond (to Zn)"}}}, "structure": {"cell": {"a": 12.461, "b": 4.5, "c": 7.048, "beta": 97.39}, "sites": [["Ir", "8f", 0.0835, 0.1892, 0.1056], ["Zn", "4e", 0, 0.7008, 0.25], ["Zn", "8f", 0.1258, 0.3146, 0.4598], ["Zn", "8f", 0.2133, 0.1623, 0.8274]], "relaxed_in": "r²SCAN", "starting_structure": "a calculated one from the Alexandria database"}, "ground_state": {"method": "r²SCAN", "program": "dft", "energy_above_hull_meV_per_atom": 54, "magnetic_order": "none"}, "notes_on_the_results": {"notes": ["The parameters are for atoms at rest. Velocities are for the γ ray of 73 keV. The splitting has the sign of eQVzz, for the ground level's tabulated quadrupole moment Q of +751 mb (Stone, IAEA, INDC(NDS)-0833, 2021).", "By Löwdin's projections in the DFT code, Ir's d orbitals hold 8.61 electrons, and dxy + dx²−y² − (dxz + dyz)/2 − dz² is +0.05, with z along the axis of Vzz. These counts move charge from anions to cations, so they compare only between sites with like neighbours, and to about 0.03 electron. A positive imbalance makes Vzz more positive, but uneven p orbitals, which aren't counted, often outweigh it.", "The isomer shift is against Ir metal, from the density at the nucleus by a straight line that is fitted to the measured shifts of 7 sites. So few sites make the known error itself unsure, and five of them are complex ions, which we calculated in salts of our own choice."]}, "run_times": {"this_property": ["r²SCAN single point with electric field gradients (14 atoms, 1,050 k-points): 20 s on 16 vCPUs (AMD EPYC).", "r²SCAN single point with electric field gradients on a coarser k-mesh as a check (14 atoms, 480 k-points): 1.9 min on 4 vCPUs (Intel Xeon).", "r²SCAN single point (14 atoms, 480 k-points): 26 s on 16 vCPUs (AMD EPYC).", "Together these used 20 vCPU-minutes."]}}